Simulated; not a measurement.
{"step": "CH3N(CH3)CH2CHN(CH2)CH2* → CH2CHN(CH2)CH2* + N(CH3)2*", "face": "NiSi₂(111)", "about": "Part of a network of reactions for the thermal atomic layer deposition of NiSi2 on itself. The slab was cut from the crystal at rev-vdW-DF2's lattice (a = 5.437 Å), and is 10.9 Å thick, with its lowest 50% of atoms held and Si outermost. In rev-vdW-DF2 it had the lowest surface energy of 18 endings of 9 low-index faces that aren't polar, each in its smallest cell, at chemical potentials midway between those of the film's equilibria with its two neighbouring solids. In rev-vdW-DF2's tests of this slab with Cl, CO and an adatom, a finer k-mesh than the energies' moved an energy of adsorption by up to 0.02 eV (2.5%), a wider cell (where the site was the same) by 0.009 eV (1.1%), and more held layers by 0.01 eV (1.2%), where the percentages are of those energies' mean size.", "method": "Plane-wave PAW DFT in our DFT code. rev-vdW-DF2 made the structures and vibrations, from starts that learned potentials proposed, and r²SCAN+rVV10, optB88-vdW and RPBE are single points on those structures. optB88-vdW is close kin to rev-vdW-DF2, so their agreement shows little, and RPBE has no dispersion, so it binds large fragments too weakly. A star marks what is adsorbed. Each fragment is alone in its cell on a clean face, where a film that grows is crowded and rough. Energies are electronic, with no zero-point energy unless they say so. The slab is Ni36Si72, with its lowest 54 atoms held, in a cell of 1.15 nm² by 30 Å, with a dipole correction. Its k-mesh is 2×2 shifted for structures and 3×3 shifted for energies, which are extrapolated from a Gaussian smearing of 0.2 eV. Each energy had a search for lower electronic states. rev-vdW-DF2's also tested for a magnet, and the other methods have spin only where it found one. Wavenumbers are with the slab held still, so by the reduced mass the stretch of a bond to one of its atoms is too low, by up to about half where that atom is much the lighter. Reactants and products are each at their lowest found, and apart, from runs that aren't among those timed here. Atoms count as bonded within 1.22 times the sum of their covalent radii plus 0.1 Å, and hollows of different stacking aren't told apart.", "search": "The learned potential PET-MAD began 18 scans and 40 guesses with the bonds half made, and refined the lowest, which it also tried at 24 other places. Another learned potential climbed from 32 copies of the lowest tops. DFT tried 4 of the lowest paths, and a lower one may exist. Moves between sites and conformers are taken to be faster than the step. One calculator jumped between all these structures, which is the likely cause of any warning on its trajectory's energy.", "known_errors": ["Against 15 barriers of small molecules on Ru, Rh, Ir and NiAl, derived from measurements (three are those of functionals that match molecular beams, one of them RPBE), the mean absolute error was 0.41 eV (46% of the mean size) in rev-vdW-DF2, 0.50 (55%) in r²SCAN+rVV10, 0.35 (39%) in optB88-vdW and 0.16 (18%) in RPBE. On average rev-vdW-DF2 put the 7 from the gas 0.56 eV (77%) too low, the 5 splittings on the surface 0.29 eV (31%) too low and the 3 recombinations 0.28 eV (22%) too high. In rev-vdW-DF2, 29 differences between them of over 0.2 eV (0.87 on average) were 58% off, and 86% had the right sign. So rev-vdW-DF2 missed our pass mark (0.2 eV and 25%, with differences under 50% off and 85% right in sign). RPBE met it. Trends between faces are barely tested. No measured case had a halogen, a precursor or a large ligand, or was on Mo or a silicide.", "A random 162 steps were searched again on PET-MAD alone, about three times as hard and from another seed. In rev-vdW-DF2 its top was over 0.1 eV lower (about 14% of a typical barrier) in 24, and that much higher in 11. Only 10 of the lower ones were converged saddles that lead to the products, and those were at most 0.5 eV lower.", "As a test of the program alone, VASP made r²SCAN+rVV10 single points on the same structures for 1099 steps of smaller fragments without spin. Its barriers differed from our DFT code's by a mean 0.004 eV (0.6% of their mean size), and by at most 0.03."], "outcome": "The top is a saddle that was converged on DFT's forces, with a negative curvature along its mode. DFT relaxations from its two sides gave the structures before and after it. Those could stop at 0.05 eV/Å, so either may be a shelf and no true minimum.", "top_above_the_reactants_eV": {"rev-vdW-DF2": 0.96, "r²SCAN+rVV10": 0.95, "optB88-vdW": 0.95, "RPBE": 1.16, "range": "0.21 eV, 21% of their mean size (0.01 eV without RPBE)"}, "reaction_energy_eV": {"rev-vdW-DF2": -0.79, "r²SCAN+rVV10": -0.96, "optB88-vdW": -0.8, "RPBE": -0.79, "range": "0.17 eV, 20% of their mean size (0.17 eV without RPBE)", "signs": "agree"}, "rates": {"about": "By transition-state theory, at kT/h over the highest in free energy of the top and the two sides, with no tunnelling, diffusion or count of equivalent paths. Where two fragments meet, a constant is per site, and is to be multiplied by both coverages. The adsorbate's atoms vibrate harmonically on a rigid slab, with imaginary modes and those under 50 cm⁻¹ raised to that, which understates the entropy of what is loosely bound.", "°C": [200, 300, 400], "forward": {"rev-vdW-DF2_zero_point_change_to_the_top_eV": -0.08, "rev-vdW-DF2_prefactor_over_the_top_at_300_°C_per_s": "1.9e+12", "log10_rate_constant_per_s": {"rev-vdW-DF2": [2.9, 4.6, 5.8], "r²SCAN+rVV10": [2.9, 4.6, 5.8], "optB88-vdW": [2.9, 4.6, 5.8], "RPBE": [0.7, 2.8, 4.3], "range": [2.2, 1.8, 1.5], "range_without_RPBE": [0.0, 0.0, 0.0]}}, "backward": {"rev-vdW-DF2_zero_point_change_to_the_top_eV": -0.01, "rev-vdW-DF2_prefactor_over_the_top_at_300_°C_per_s": "4.4e+11", "log10_rate_constant_per_s": {"rev-vdW-DF2": [-6.8, -3.6, -1.3], "r²SCAN+rVV10": [-8.6, -5.1, -2.6], "optB88-vdW": [-6.9, -3.7, -1.4], "RPBE": [-9.0, -5.4, -2.9], "range": [2.2, 1.8, 1.6], "range_without_RPBE": [1.8, 1.5, 1.3]}}}, "in_rev-vdW-DF2": {"apart": {"CH3N(CH3)CH2CHN(CH2)CH2*": "C to 1 Si (×3)", "CH2CHN(CH2)CH2*": "C to 1 Si (×3)", "N(CH3)2*": "N to 1 Si"}, "along_the_path": {"before": {"eV_against_the_top_on_the_structures_mesh": -0.67, "parting_C10–N13_Å": 1.53, "bonded": "C to 1 Si (×3); N to 1 Si"}, "top": {"eV_against_the_top_on_the_structures_mesh": 0.0, "parting_C10–N13_Å": 2.14, "bonded": "C to 1 Si (×3); N to 1 Si"}, "after": {"eV_against_the_top_on_the_structures_mesh": -1.72, "parting_C10–N13_Å": 3.5, "bonded": "C to 1 Si (×3); N to 1 Si"}}, "at_the_top": {"bonds_to_the_slab_Å": {"C1–Si(s)": [2.02], "C5–Si(s)": [2.0], "C8–Si(s)": [2.23], "N13–Si(s)": [1.89]}, "own_bonds_Å": {"C1–N4": 1.44, "N4–C5": 1.44, "N4–C8": 1.42, "C8–C10": 1.44, "N13–C14": 1.48, "N13–C18": 1.48}, "bader_charge_e": -1.45, "bader_charges_e": {"C1": -0.17, "N4": -1.01, "C5": -0.18, "C8": 0.1, "C10": 0.05, "N13": -1.17, "C14": 0.28, "C18": 0.29}, "work_function_eV": {"clean": 4.74, "with_it": 3.43}, "largest_move_of_a_slab_atom_Å": 0.28, "wavenumbers_cm-1": "378i 95 110 115 150 218 229 237 266 279 293 313 334 371 399 441 462 478 529 574 687 710 749 769 849 876 998 1005 1017 1040 1067 1109 1125 1129 1131 1142 1150 1193 1231 1320 1349 1374 1390 1397 1409 1413 1421 1430 1440 1453 2904 2908 2931 2955 2957 2959 2973 2989 2998 3016 3028 3035 3146", "structure_Å": "C1 0.00 0.00 1.92; H2 0.75 0.71 2.31; H3 0.10 -0.95 2.47; N4 -1.32 0.53 2.15; C5 -2.44 -0.34 1.90; H6 -2.16 -1.37 2.17; H7 -3.30 -0.05 2.51; C8 -1.52 1.93 2.03; H9 -0.60 2.49 2.28; C10 -2.65 2.54 2.69; H11 -2.55 3.61 2.83; H12 -3.13 1.98 3.49; N13 -4.64 2.79 1.94; C14 -4.93 4.09 2.58; H15 -4.64 4.06 3.64; H16 -4.38 4.90 2.07; H17 -6.01 4.31 2.52; C18 -5.42 1.75 2.63; H19 -6.50 1.95 2.53; H20 -5.18 1.74 3.71; H21 -5.22 0.77 2.19; Si(s) 0.59 -0.41 0.04; Si(s) -3.06 -0.47 -0.01; Si(s) -1.28 2.77 -0.03; Si(s) -4.95 2.82 0.08"}}, "run_times": ["a search for a fragment's poses with the learned potential PET-MAD (129 atoms): 973 s on 16 vCPUs (AMD EPYC).", "a search for a step's saddles with the learned potential PET-MAD (129 atoms): 1,861 s on 16 vCPUs (AMD EPYC).", "rev-vdW-DF2 search for a saddle and its ends in our DFT code, with the learned potential PET-MAD choosing the steps, 2 runs (129 atoms): 533 to 6,615 s each on 16 vCPUs (AMD EPYC, Intel Xeon).", "rev-vdW-DF2 relaxation of a slab in our DFT code (108 atoms): 33 s on 16 vCPUs (AMD EPYC).", "rev-vdW-DF2 single point on a slab in our DFT code, with a search for lower electronic states, 3 runs (108 to 129 atoms): 26 to 921 s each on 16 vCPUs (AMD EPYC, Intel Xeon).", "r²SCAN+rVV10 single point on a slab in our DFT code, with a search for lower electronic states, 2 runs (108 to 129 atoms): 154 to 202 s each on 16 vCPUs (AMD EPYC).", "optB88-vdW single point on a slab in our DFT code, with a search for lower electronic states, 2 runs (108 to 129 atoms): 47 to 254 s each on 16 vCPUs (AMD EPYC, Intel Xeon).", "RPBE single point on a slab in our DFT code, with a search for lower electronic states, 2 runs (108 to 129 atoms): 34 to 89 s each on 16 vCPUs (AMD EPYC, Intel Xeon).", "searches for saddles and their ends with a learned potential, and not DFT (129 atoms): 19 s on one shared H100.", "rev-vdW-DF2 force constants of an adsorbate by finite differences in our DFT code, 4 runs (129 atoms): 887 to 1,586 s each on 16 vCPUs (Intel Xeon)."]}